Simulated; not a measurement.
{"property": "adsorption energy", "adsorbate": "SiH3(NSi2H6)", "adsorbate_name": "trisilylamine", "adsorbate_formula": "H9NSi3", "surface": "amorphous SiO₂ with 4.1 OH per nm²", "series": ["Adsorption of the monoaminosilanes on amorphous SiO₂ with 4.1 OH per nm², changing the amino group", "Adsorption of SiH3(NSi2H6) on hydroxylated amorphous oxides, changing the oxide", "Adsorption of SiH3(NSi2H6) on hydroxylated SiO₂, changing its form and face", "Adsorption of SiH3(NSi2H6) on the metals, nitrides and oxides that meet in selective deposition, changing the surface", "Adsorption of SiH3(NSi2H6) on amorphous SiO₂, changing how the surface is ended"], "definition": "The energy of the slab with one adsorbate, less those of the relaxed clean slab and the free adsorbate, so that a negative one means binding. It has no zero-point, thermal or spin–orbit term.", "method": "Plane-wave PAW DFT, with a dipole correction and Gaussian smearing of 0.01 eV, extrapolated to none. r²SCAN+rVV10 relaxed the slabs at a cutoff of 570 eV with the Γ point. rev-vdW-DF2, RPBE-D3, HSE06-D3 and ωB97M-V are self-consistent single points on those structures, at 510 eV (570 for ωB97M-V). D3 is the dftd3 library's, with zero damping for RPBE and Becke–Johnson damping for HSE06. The free adsorbate is in a box, at Γ, relaxed from a conformer that the learned potential OrbMol chose. The DFT code's cutoffs are the middle of a smooth edge, and its single points have its search for lower electronic states. The slab's runs have no spin, and that with the adsorbate was tested for a magnetic state.", "slab": "The slab was cut from a glass that the learned potential PET-MAD-S 1.6 quenched from the melt, and that r²SCAN+rVV10 relaxed to zero stress. Its lower part is held, and the cut bonds there are capped with H or OH. That potential chose which silanols to condense, and annealed the top, and r²SCAN+rVV10 then chose among several forms. Its cell has 60 O, 29 Si and 12 H, and one adsorbate on one side, which is 0.69 per nm².", "search": "The learned potential PET-MAD with D3 and another learned potential proposed poses from 240 starts and 48 further moves. DFT took a few steps in 10 trials, and went on to relax 4. The search was for the whole molecule, and didn't look for its reactions, whose products may lie much lower. Starts were put in contact, so a barrier may lie between the gas and a structure here.", "known_errors": "Against 14 measured energies of small molecules on hydroxylated silica, r²SCAN+rVV10 failed our check. It missed them by 0.51 eV on average (95% of their mean), mostly binding too strongly, and changes between like cases by 0.30 eV (326%). The other methods' errors in the energies were 83% in rev-vdW-DF2, 78% in RPBE-D3, 101% in HSE06-D3 and 93% in ωB97M-V. All but one of those cases set a powder against the best site of a small patch of glass, which has deep hollows and strained Si. They leave out additions across a Si–O bond, by a rule made after the first results. On quartz, the one crystal, r²SCAN+rVV10's error was 5%. None of those adsorbates had Si. In 76 adsorptions of molecules on silicon and, less often, its oxide and nitride, mostly weak ones, the mean differences from our values corrected to CCSD(T) were 8% (0.05 eV) for r²SCAN+rVV10, 10% for rev-vdW-DF2, 12% for ωB97M-V, 15% for RPBE-D3 and 17% for HSE06-D3. In 70 random cases, two searches that were at least as thorough as this one differed by over 0.05 eV in five (by up to 1.2 eV, or about 50%), and in a sixth only one of them found a minimum with the molecule whole. So a lower structure is missed in a few per cent or more. In 25 cases, 1.3 to 2 times the area moved the energy by 0.02 eV on average (1%), and 0.19 at most. In 27 cases on nine crystalline faces, a slab half as thick again moved it by 0.01 eV on average (1%) and 0.08 at most, but on rutile TiO₂(110) the thickness moved it by up to 0.3 eV (12%). ", "notes": ["This is one patch of 1.5 nm² of one glass, whose sites differ from each other and from other patches'. It has strained small rings, and hollows about 5 Å deep.", "The energies here count from a higher, metastable form."], "adsorption_energy_eV": {"r²SCAN+rVV10": -0.69, "rev-vdW-DF2": -0.66, "RPBE-D3": -0.66, "HSE06-D3": -0.92, "ωB97M-V": -0.78}, "agreement": "The 5 functionals agree on the sign. They span 0.26 eV, or 38% of r²SCAN+rVV10's value.", "log10_of_the_desorption_rate_per_s": {"about": "Only an estimate, which takes the binding energy for the barrier. Its prefactor of 1e16 per second is assumed, and could be off by two or three powers of ten. Each 0.1 eV of error in the energy is about another, and r²SCAN+rVV10 mostly binds too strongly, so the true rate is probably higher, and may lie outside the range. A reaction may come first.", "150 °C": {"r²SCAN+rVV10": 8, "range_over_the_functionals": [5, 8]}, "300 °C": {"r²SCAN+rVV10": 10, "range_over_the_functionals": [8, 10]}}, "in_r²SCAN+rVV10": {"geometry": {"about": "A bond here is a distance within 0.4 Å of the sum of two covalent radii, or 0.3 Å with H.", "binding": "No atom of it is within bonding distance of the surface, and it has no ordinary hydrogen bond.", "pair_that_comes_nearest_to_a_bond_ang": {"adsorbate H to surface H": 1.68}, "height_of_its_lowest_Si_over_the_outermost_O_ang": -1.65, "its_most_changed_bonds_free_and_adsorbed_ang": {"Si–H": [[1.484, 1.498], [1.485, 1.479], [1.484, 1.48], [1.484, 1.48]]}, "largest_move_in_the_slab_but_for_H_ang": {"O": 0.15}, "shortest_distance_to_its_periodic_images_ang": 7.14}, "parts_of_the_energy_eV": {"straining_the_slab": 0.03, "straining_the_adsorbate": 0.04, "joining_the_two_in_those_shapes": -0.76}, "rVV10's_term_within_the_whole_eV": -0.48, "bader_charges_e": {"net_on_the_adsorbate's_atoms": 0.06}, "dipole_of_the_free_adsorbate_debye": 0.01, "shift_of_the_vacuum_level_on_adsorption_eV": 0.04, "other_relaxed_structures": [{"binding": "No atom of it is within bonding distance of the surface, and it has no ordinary hydrogen bond.", "energy_from_the_same_zero_eV": -0.66}, {"binding": "No atom of it is within bonding distance of the surface. It accepts 1 hydrogen bond.", "energy_from_the_same_zero_eV": -0.56}], "structure": {"about": "In Å, from the slab's nearest atom, with z along the outward normal.", "cell_ang": [[12.048, 0.0, 0.0], [-0.184, 12.041, 0.0], [0.0, 0.0, 32.0]], "adsorbate": ["Si 4.71 -0.30 -1.11", "H 4.63 0.81 -2.09", "H 4.67 -1.60 -1.83", "H 5.98 -0.15 -0.36", "Si 2.22 -1.54 0.14", "N 3.39 -0.28 0.02", "Si 3.40 1.00 1.21", "H 2.74 -2.81 -0.41", "H 1.80 -1.69 1.55", "H 0.99 -1.20 -0.64", "H 4.09 2.18 0.62", "H 2.00 1.36 1.54", "H 4.09 0.59 2.45"], "nearest_atoms_of_the_slab": ["H 0.00 0.00 0.00", "H 7.98 -0.93 0.41", "O 4.49 2.44 -4.11", "O -0.61 0.74 0.15", "O 7.82 -1.89 0.54", "O 8.71 0.52 -0.04", "O 2.04 -0.02 -3.04", "O 7.54 -1.85 -2.13", "O 2.32 2.56 -1.93", "O -0.40 -3.66 0.07", "O -0.97 -2.78 -2.27", "O 0.47 3.19 -0.27", "O 3.29 -5.02 -2.40", "O 2.30 -2.68 -3.46", "O 6.60 -3.86 -0.70", "Si 7.80 -2.78 -0.79", "O 7.43 2.79 -0.31", "Si 1.53 1.53 -2.92", "Si 8.57 1.87 -0.95", "O 0.01 1.55 -2.33", "O 2.64 4.90 -0.78", "Si 1.65 -1.29 -4.01", "H -0.50 -4.21 0.85", "Si 2.36 -4.31 -3.53", "Si 5.31 3.81 -3.76", "O 8.27 1.45 -2.51", "O 6.76 3.41 -3.18", "Si -0.53 2.03 -0.85"]}}, "orbital_levels_from_the_vacuum_eV": {"about": "A thin slab's edges differ from a thick crystal's, and may be those of either face. An empty level within 1.2 eV of the vacuum is left out.", "r²SCAN+rVV10": {"clean_slab_over_the_whole_zone": {"highest_filled": -8.15, "lowest_empty": -1.94}, "free_adsorbate": {"highest_filled": -6.68}, "with_the_adsorbate_on_the_mesh": {"highest_filled": -6.81, "lowest_empty": -1.93, "shares_of_those_on_the_adsorbate": [0.97, 0.05]}}, "HSE06": {"clean_slab_over_the_whole_zone": {"highest_filled": -9.09, "lowest_empty": -1.75}, "free_adsorbate": {"highest_filled": -7.3}, "with_the_adsorbate_on_the_mesh": {"highest_filled": -7.39, "lowest_empty": -1.71, "shares_of_those_on_the_adsorbate": [0.97, 0.04]}}}, "runs_below": "They are those on the slab with its adsorbate, and any that ran out of memory. The references' had like inputs, and are left out with their warnings. The first steps were stopped after six on purpose, which the DFT code can call a failure.", "run_times": ["relaxations with a learned potential, and not DFT (114 atoms): 18 s on one shared H100.", "search for poses with the learned potential PET-MAD-S 1.6.0 and D3 (114 atoms): 1,358 s on 16 vCPUs (AMD EPYC).", "r²SCAN+rVV10 first steps from several poses in the DFT code, 3 runs (114 atoms): 212 to 755 s each on 8 vCPUs (AMD EPYC, Intel Xeon).", "r²SCAN+rVV10 relaxation, 4 runs (114 atoms): 48 to 364 s each on 8 vCPUs (AMD EPYC, Intel Xeon).", "r²SCAN+rVV10 single point, 3 runs (114 atoms): 132 to 231 s each on 8 vCPUs (AMD EPYC).", "rev-vdW-DF2 and RPBE single points (114 atoms): 39 s on 8 vCPUs (AMD EPYC).", "HSE06 single point (114 atoms): 13 s on one H200.", "ωB97M-V single point (114 atoms): 22 s on one H200."]}